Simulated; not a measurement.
{"formula": "InSb", "space_group": "F-43m", "property": "the electronic permittivity and Born charges in a chosen functional, on the same structure", "method": {"name": "the electrons' response, starting from the crystal as relaxed in r²SCAN+rVV10", "program": "our DFT code", "settings": {"functional": "hse06"}, "run_in": "HSE06", "as_run": ["Our DFT code calculated the response to a field by perturbation theory in HSE06, on the structure from r²SCAN+rVV10."], "by_quantity": ["birefringence: HSE06, on the structure from r²SCAN+rVV10, of the electrons alone, at long wavelengths; in size", "electronic permittivity: HSE06, on the structure from r²SCAN+rVV10", "refractive index: HSE06, on the structure from r²SCAN+rVV10, of the electrons alone, at long wavelengths"], "in_general": "Perturbation theory in the chosen functional, with no U, gives the electrons' response to a uniform field, with local fields and exchange and correlation. The structure and magnetic order stay the ground state's, so a difference between functionals is the electrons' alone. Against about 20 crystals' measurements, the mean permittivity in PBEsol was typically 10% high, in r²SCAN 4% high and in HSE06 2% off, more at narrow gaps. Our DFT code, or in a repeat VASP, gives the permittivity and the Born charges, and our own scripts impose the crystal's symmetry and the charges' sum rule, and take square roots for the indices."}, "notes": ["Our DFT code calculated the response to a field by perturbation theory in HSE06, on the structure from r²SCAN+rVV10."], "structure": {"cell": {"a": 6.522}, "sites": [["In", "4a", 0, 0, 0], ["Sb", "4c", 0.25, 0.25, 0.25]], "relaxed_in": "r²SCAN+rVV10", "starting_structure": "a measured one from the Crystallography Open Database"}, "values": {"electronic_permittivity_in_HSE06": 14.08, "refractive_index_in_HSE06": 3.752, "birefringence_in_HSE06": 0}, "notes_on_the_results": {"notes": ["Electronic permittivity ε∞, with the ions held: 14.08. Well below the gap and above the vibrations, the mean gives a refractive index of 3.752.", "Born charges in e, as means over directions: In +2.28, Sb −2.28."]}, "run_times": {"this_calculation": ["Our DFT code, HSE06 single point (2 atoms, 5×5×5 k-mesh): 5 s on 16 vCPUs (Intel Xeon).", "Our DFT code, HSE06 DFPT permittivity and Born charges with their ground state (2 atoms, 5×5×5 k-mesh, 8×8×8 non-uniform k-mesh for the field's response in a reduced basis, 3×3×3 k-mesh for the exact exchange in that response): 50 s on 16 vCPUs (Intel Xeon).", "Together these used 15 vCPU-minutes."]}}